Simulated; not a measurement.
{"formula": "Ba2Sn", "space_group": "Pnma", "property": "point defect", "of": {"defect": "interstitial Sn"}, "method": {"name": "HSE06 supercell at one k-point, with the atoms held where r²SCAN left them after a search in PBEsol, and corrected for its size", "program": "VASP 6.6.1, with our DFT code for the band gap and the permittivities, and pydefect 0.10.1 for the correction"}, "notes": ["Charges from +4 to 0 were calculated, in a supercell of 48 atoms whose images lie 13.8 Å apart. There, at one mean-value k-point, away from Γ, VASP relaxed 23 defect structures with PBEsol, and then, with r²SCAN, the best at each charge that the defect held. A relaxation stops, often at its first step in the second functional, once it is predicted to gain under 4 meV more in the first or 8 meV in the second, and that gain is counted. One that runs out of steps may have up to 50 meV left. The size correction (after Kumagai and Oba) uses a static permittivity of 23 to 30 by axis, from our DFT code's perturbation theory with r²SCAN. That functional gives this crystal a direct gap of only 0.25 eV, so the permittivity is a rough one, from a coarse k-mesh that avoids the points of high symmetry.", "VASP then ran HSE06 on three of the defect's structures and on the perfect cell, with the atoms held. Those are the states that were stable in r²SCAN or might become so, and the hybrid hasn't tested any other charge. The valence-band top is the perfect cell's highest level, moved by r²SCAN's step from its k-point to the true top, and the gap of 0.4 eV is HSE06's by our DFT code. These values leave out spin–orbit coupling, which hardly changes the ground state's gap.", "Each charge's spin was chosen at a k-point that splits degenerate levels, and in PBEsol unless another came close there, so a higher one may be the true one. Only its likeliest places were calculated, so a lower one may have been missed. Only the nearest neighbours are listed, so longer bonds may be left out."], "caution": "Some of these results are doubtful; see the notes after them.", "structure": {"cell": {"a": 8.816, "b": 5.672, "c": 10.656}, "sites": [["Ba", "4c", 0.0202, 0.25, 0.178], ["Ba", "4c", 0.1533, 0.25, 0.5795], ["Sn", "4c", 0.2491, 0.25, 0.8975]], "relaxed_in": "r²SCAN", "starting_structure": "a calculated one from the Materials Project"}, "values": {"host_band_gap_eV": 0.36, "stable_charges": [1, 0], "further_charges_may_be_stable": true, "transition_levels": [{"charges": "+1/0", "above_valence_band_eV": 0.21, "below_conduction_band_eV": 0.15}]}, "ground_state": {"method": "r²SCAN", "program": "our DFT code", "energy_above_hull_meV_per_atom": 0, "magnetic_order": "none"}, "notes_on_the_results": {"notes": ["As the Fermi level rises through the gap, the defect's charge goes from +1 to 0. (+1/0) lies 0.21 eV above the valence-band top and 0.15 eV below the conduction-band bottom. No negative state was found to be stable in the gap.", "Counting from the valence-band top, the study from r²SCAN's energies, in the same gap, has (+1/0) at 0.29 eV.", "At a charge of +1, with one unpaired electron and 40% of the atoms' spin on one Sn, it has 2 Sn at 2.82 to 3.05 Å and 4 Ba at 3.25 to 3.40 Å. At a charge of 0, it has 2 Sn at 2.84 to 3.07 Å and 4 Ba at 3.23 to 3.36 Å.", "At a charge of +4 at least one starting structure didn't settle, or rearranged the whole cell, and is left out. No run was made at a negative charge, since the search stops where PBEsol shows no level of the defect's own for more electrons, so such a state isn't ruled out.", "The remaining notes are on the crystal's structure and ground state.", "In r²SCAN, a gap as narrow as this crystal's is often half the real one, or less."], "on_the_method": {"known_error": "This sort of defect wasn't checked systematically, but donors' levels deeper than 0.1 eV were 0.3 eV from measured ones on average, and anion vacancies' 0.5 eV."}}, "run_times": {"this_property": ["Our DFT code, r²SCAN single point, 2 runs (12 atoms): 11 s (24 k-points) and 22 s (90 k-points) on 4 vCPUs (AMD EPYC).", "Our DFT code, HSE06 single point with band energies, 2 runs (12 atoms, 45 k-points): 2.4 min (bands at 3 k-points) and 3.1 min (bands at 7 k-points) on 32 vCPUs (AMD EPYC).", "Our DFT code, r²SCAN single point with band energies (12 atoms, 54 k-points, bands at 4 k-points): 16 s on 4 vCPUs (AMD EPYC).", "Our DFT code, r²SCAN DFPT permittivity and Born charges with their ground state (12 atoms, 16 k-points): 3.3 min on 16 vCPUs (AMD EPYC).", "Our DFT code, r²SCAN DFPT Γ-point phonons with their ground state (12 atoms, 16 k-points): 5.2 min on 16 vCPUs (AMD EPYC).", "pydefect, finite-size charge corrections, 21 runs: 2 to 3 s each on 4 vCPUs (Intel Xeon), summing to 45 s.", "Its runs, timed or not, include those on the perfect crystal, and the semilocal search for the defect's structures."]}}